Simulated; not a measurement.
{"material": "amorphous SiO₂/largely crystalline HfO₂ with an oxide layer of 50% Ba and 50% Tl, at 10.9×10¹⁴ cations/cm²", "family": "thinner and thicker dipole layers between amorphous silica and largely crystalline hafnia", "design": {"dopant": "Tl", "codopant": "Ba", "share": 50, "cations": 12}, "added_cations_1e14_per_cm2": {"Ba": 5.44, "Tl": 5.44}, "method": "Learned potentials made this structure. NEP89 quenched the two films, and PET-MAD relaxed them, and then, with every mass set to 25 u, melted the middle of the stack at 5000 K, held it at 3200 K for 4.5 ps, cooled it to 1400 K in 9 ps and then to 100 K, and relaxed it. r²SCAN at 500 eV (PAW, Γ point, dipole correction) then relaxed it for up to 12 steps, towards 0.12 eV/Å. Atoms tagged 0 stayed where the potentials put them, and those tagged 2 moved as one body. The undoped stacks' and crystalline oxides' values were calculated beforehand in the DFT code, with the same PAW files. A threshold shift is the vacuum step of a blank, which is the same stack with a layer of HfO₂, less this stack's. The blank's layer has as many cations as this one. What HSE06 adds to the blank is taken from a blank with eight. No cell was tested for whether bonds still join the silica to the hafnia.", "check_against_measurements": "At this dose the method failed its check. With La, Al and Y, mean shifts from the blank were 0.37 V off, where predicting no shift gives 0.29, though the three came out in the measured order. From the stack with no layer, which wasn't the check's zero, they were 0.20 V off. The measured values were interpolated or scaled from other doses, and the other elements and quantities are unchecked at this one. No measured shift was compared for Ba. No measured shift was compared for Tl.", "limits": "There is no silicon channel, gate metal or fixed charge, and the layer was put at the interface by hand. The potentials have no explicit long-range electrostatics. PET-MAD's energies favour large dipoles more than r²SCAN's do, so it probably exaggerates differences between layers. The slab's free faces can set its gap. The melt's height is fixed by an assumed volume for each oxide, which the added thickness mostly repeats.", "note": "This is one small glass. Its step scatters from glass to glass by 0.6 to 1.2 V, depending on the layer, so only the mean of many is a prediction. A state's shares are as the DFT code divides it among the atoms, and another division would give other shares.", "zero_of_the_shifts": "The blank only adds HfO₂ to HfO₂, which should shift nothing, yet its vacuum step lies 0.41 ± 0.05 V from that of the stack with no layer, for an unknown cause. So the zero of these shifts is unsure by about that much, and those from the blank were mostly more negative than the measured ones.", "threshold_shift_of_all_cells_V": {"mean": -1.543, "standard_error": 0.081, "cells": 124, "mean_from_the_stack_with_no_layer": -1.138}, "r2SCAN": {"vacuum_step_hafnia_less_silica_eV": -0.215, "slab_gap_eV": 2.645, "highest_filled_state_shares": {"Si": 0.0, "O": 0.59, "Hf": 0.02, "Tl": 0.35, "Ba": 0.04}, "lowest_empty_state_shares": {"Si": 0.01, "O": 0.31, "Hf": 0.02, "Tl": 0.4, "Ba": 0.27}, "threshold_shift_V": -1.508, "largest_force_left_eV_per_angstrom": 0.077, "dopants": {"Ba": {"effective_coordination_number": 5.13, "oxygen_bond_angstrom": 2.67, "share_of_its_oxygens_on_Si": 0.38, "share_of_its_oxygens_on_Hf": 0.58}, "Tl": {"effective_coordination_number": 3.44, "oxygen_bond_angstrom": 2.606, "share_of_its_oxygens_on_Si": 0.44, "share_of_its_oxygens_on_Hf": 0.5}}, "Si_O_Si_bridges": 44, "oxygens_on_one_Si": 7, "O_O_bonds": 0}, "structure_from_the_learned_potentials": {"cell_angstrom": [10.5, 10.5, 31.0], "elements": "Si Si O O Si O O Si O Si Si Si O O O O Si Si O O O O Si O O O O O Si O Si O O O O O Si O Si O Si O O O O O O O O O Si O Si Si Si Si O Si O O O O O Si Si O O O O O O Si O O O O O O Hf O O O O O Hf O O Hf O Hf O O Hf O O O Hf Hf O Hf Hf O O Hf O O O O Hf Hf O Hf Hf Hf O O O O Hf O O O O O O O Hf O Hf Hf O O Hf O O O O Hf Hf Hf O Hf O O Tl Tl Ba O O Tl O Ba O Tl Tl Ba Ba Ba O O O Tl Ba O O", "tags": "100111101110010111010010101001011010100111000111111010001110000100111010112212212112222221111121121222211212222121211112221111112122212121211122111111111111111111111", "positions_angstrom": [[4.992, 6.073, 13.402], [10.06, 7.42, 6.347], [2.42, 7.739, 7.486], [3.774, 8.044, 9.764], [0.641, 10.008, 13.64], [0.599, 3.465, 9.477], [6.167, 5.682, 10.046], [6.4, 3.985, 6.894], [5.603, 10.31, 10.731], [2.245, 1.474, 11.996], [8.03, 2.38, 11.564], [7.18, 6.887, 6.041], [9.618, 8.591, 7.399], [3.842, 1.248, 12.17], [2.889, 2.609, 8.41], [0.662, 9.243, 9.569], [0.446, 3.599, 11.077], [7.403, 4.659, 9.66], [6.654, 5.325, 5.951], [0.316, 5.128, 11.588], [2.307, 5.9, 5.69], [6.117, 7.909, 5.31], [4.982, 5.175, 11.008], [0.992, 3.598, 6.884], [4.066, 4.223, 10.106], [8.722, 7.001, 5.482], [9.727, 7.491, 10.799], [6.251, 1.048, 8.458], [8.091, 9.01, 7.764], [5.437, 4.729, 12.514], [3.432, 8.661, 8.336], [1.887, 0.69, 10.637], [1.428, 0.93, 13.281], [0.709, 1.144, 8.331], [7.141, 3.364, 10.595], [4.889, 4.062, 7.463], [9.428, 6.013, 11.448], [2.571, 5.163, 8.164], [4.986, 8.916, 5.936], [1.77, 7.623, 11.395], [1.503, 0.067, 9.211], [0.097, 9.481, 12.161], [0.806, 8.001, 5.443], [0.138, 6.085, 7.108], [6.625, 2.439, 6.313], [5.708, 10.338, 13.448], [7.916, 0.97, 10.726], [8.665, 6.232, 12.804], [9.633, 2.772, 11.572], [8.762, 5.318, 10.126], [3.34, 7.856, 11.278], [2.778, 10.134, 8.329], [0.46, 8.476, 10.966], [1.266, 2.675, 8.219], [3.678, 4.028, 8.53], [6.469, 0.862, 6.833], [4.08, 6.441, 11.731], [4.806, 10.417, 12.159], [7.54, 2.28, 13.054], [7.447, 4.266, 8.093], [7.717, 10.283, 6.777], [4.834, 8.659, 7.542], [3.55, 8.438, 5.249], [6.833, 0.251, 9.765], [1.484, 5.181, 6.939], [7.299, 7.582, 7.527], [1.782, 3.015, 11.818], [7.686, 9.452, 9.268], [9.779, 10.289, 14.423], [5.354, 0.035, 5.908], [3.796, 9.095, 12.18], [2.321, 7.546, 5.871], [2.869, 9.973, 19.772], [2.569, 4.426, 22.088], [3.742, 4.379, 25.7], [6.188, 7.874, 25.748], [7.697, 0.725, 22.122], [6.507, 6.122, 23.936], [7.624, 0.874, 24.215], [3.077, 7.879, 21.951], [3.786, 6.118, 23.739], [10.474, 5.772, 20.12], [4.036, 5.877, 14.628], [9.041, 9.621, 23.739], [7.625, 4.373, 24.222], [8.995, 7.874, 25.696], [3.741, 0.874, 25.691], [2.376, 7.871, 24.217], [6.183, 0.869, 25.74], [7.342, 2.682, 17.766], [5.55, 9.285, 20.66], [2.717, 7.804, 17.007], [9.113, 9.539, 21.652], [6.056, 7.821, 17.865], [8.989, 0.876, 25.692], [4.934, 1.188, 20.97], [3.929, 5.996, 21.584], [10.289, 6.121, 25.325], [6.259, 0.94, 18.319], [2.376, 4.373, 24.222], [5.041, 9.619, 25.319], [6.506, 2.624, 23.933], [1.261, 9.622, 23.937], [6.728, 4.567, 20.173], [2.866, 2.865, 19.879], [6.186, 4.369, 25.751], [8.903, 1.516, 17.354], [9.035, 2.627, 23.739], [5.038, 6.12, 25.327], [2.373, 0.874, 24.22], [3.786, 2.63, 23.741], [9.171, 6.328, 21.568], [7.627, 7.871, 24.221], [3.755, 2.658, 21.633], [1.257, 6.121, 23.93], [10.015, 0.696, 21.047], [2.854, 5.888, 19.93], [7.8, 7.864, 22.105], [9.045, 2.432, 21.617], [8.993, 4.379, 25.697], [3.789, 9.619, 23.735], [1.256, 2.622, 23.93], [2.667, 0.934, 22.18], [5.459, 6.348, 20.327], [8.034, 9.501, 19.857], [10.346, 8.018, 21.58], [1.491, 4.36, 20.055], [5.902, 7.349, 13.45], [10.288, 9.621, 25.326], [6.646, 7.878, 19.671], [0.938, 7.869, 25.747], [0.932, 0.874, 25.749], [5.038, 2.622, 25.326], [5.17, 4.161, 21.542], [0.936, 4.37, 25.747], [8.077, 4.43, 21.958], [3.745, 7.872, 25.69], [3.739, 9.82, 21.465], [10.287, 2.622, 25.324], [9.894, 5.422, 17.864], [5.712, 3.824, 18.641], [6.675, 0.568, 20.239], [6.512, 9.62, 23.928], [9.035, 6.124, 23.739], [5.434, 2.434, 14.392], [8.143, 9.57, 16.919], [3.723, 1.225, 18.24], [0.131, 3.286, 21.018], [1.144, 4.452, 18.102], [1.045, 6.164, 14.704], [7.576, 2.473, 20.176], [1.408, 7.951, 19.494], [9.773, 4.866, 15.957], [0.3, 1.367, 18.735], [7.602, 5.665, 15.382], [4.162, 5.832, 17.574], [4.204, 8.646, 15.179], [7.924, 8.888, 12.908], [1.674, 9.008, 14.338], [10.02, 7.35, 17.58], [7.104, 3.212, 15.913], [0.929, 9.197, 16.65], [9.433, 2.424, 14.894], [7.927, 6.32, 19.976], [8.312, 4.32, 18.496]]}, "structure_after_r2SCAN": {"cell_angstrom": [10.5, 10.5, 31.0], "elements": "Si Si O O Si O O Si O Si Si Si O O O O Si Si O O O O Si O O O O O Si O Si O O O O O Si O Si O Si O O O O O O O O O Si O Si Si Si Si O Si O O O O O Si Si O O O O O O Si O O O O O O Hf O O O O O Hf O O Hf O Hf O O Hf O O O Hf Hf O Hf Hf O O Hf O O O O Hf Hf O Hf Hf Hf O O O O Hf O O O O O O O Hf O Hf Hf O O Hf O O O O Hf Hf Hf O Hf O O Tl Tl Ba O O Tl O Ba O Tl Tl Ba Ba Ba O O O Tl Ba O O", "tags": "100111101110010111010010101001011010100111000111111010001110000100111010112212212112222221111121121222211212222121211112221111112122212121211122111111111111111111111", "positions_angstrom": [[5.017, 6.033, 13.433], [10.06, 7.42, 6.347], [2.42, 7.739, 7.486], [3.773, 8.02, 9.751], [0.657, 10.012, 13.646], [0.616, 3.476, 9.47], [6.184, 5.678, 10.051], [6.4, 3.985, 6.894], [5.577, 10.305, 10.692], [2.271, 1.472, 11.998], [8.067, 2.375, 11.578], [7.18, 6.887, 6.041], [9.618, 8.591, 7.399], [3.864, 1.233, 12.18], [2.889, 2.609, 8.41], [0.669, 9.24, 9.576], [0.472, 3.592, 11.077], [7.424, 4.66, 9.667], [6.654, 5.325, 5.951], [0.322, 5.117, 11.576], [2.307, 5.9, 5.69], [6.117, 7.909, 5.31], [4.997, 5.172, 11.014], [0.992, 3.598, 6.884], [4.085, 4.225, 10.095], [8.722, 7.001, 5.482], [9.739, 7.492, 10.83], [6.251, 1.048, 8.458], [8.091, 9.01, 7.764], [5.451, 4.711, 12.511], [3.432, 8.661, 8.336], [1.911, 0.692, 10.634], [1.44, 0.939, 13.279], [0.709, 1.144, 8.331], [7.188, 3.367, 10.605], [4.889, 4.062, 7.463], [9.437, 5.997, 11.435], [2.571, 5.163, 8.164], [4.986, 8.916, 5.936], [1.785, 7.616, 11.394], [1.503, 0.067, 9.22], [0.121, 9.494, 12.162], [0.806, 8.001, 5.443], [0.138, 6.085, 7.108], [6.625, 2.439, 6.313], [5.774, 10.319, 13.406], [7.9, 0.965, 10.747], [8.626, 6.169, 12.766], [9.672, 2.735, 11.538], [8.792, 5.338, 10.077], [3.354, 7.844, 11.276], [2.778, 10.134, 8.329], [0.474, 8.474, 10.982], [1.266, 2.675, 8.219], [3.678, 4.028, 8.53], [6.469, 0.862, 6.833], [4.1, 6.435, 11.728], [4.831, 10.402, 12.149], [7.605, 2.316, 13.079], [7.447, 4.266, 8.093], [7.717, 10.283, 6.777], [4.834, 8.659, 7.542], [3.55, 8.438, 5.249], [6.831, 0.251, 9.773], [1.484, 5.181, 6.939], [7.299, 7.582, 7.527], [1.82, 3.015, 11.8], [7.694, 9.461, 9.26], [9.793, 10.288, 14.425], [5.354, 0.035, 5.908], [3.824, 9.082, 12.168], [2.321, 7.546, 5.871], [3.124, 9.942, 19.848], [2.772, 4.434, 22.181], [3.985, 4.387, 25.804], [6.43, 7.882, 25.851], [7.921, 0.734, 22.224], [6.75, 6.13, 24.039], [7.867, 0.882, 24.319], [3.286, 7.882, 22.044], [4.029, 6.127, 23.843], [10.689, 5.781, 20.197], [4.069, 5.813, 14.656], [9.284, 9.629, 23.842], [7.867, 4.381, 24.325], [9.238, 7.882, 25.8], [3.984, 0.883, 25.794], [2.618, 7.879, 24.321], [6.425, 0.877, 25.844], [7.516, 2.689, 17.873], [5.792, 9.304, 20.835], [2.813, 7.71, 16.961], [9.344, 9.553, 21.751], [6.248, 7.828, 18.045], [9.232, 0.884, 25.796], [5.121, 1.208, 21.008], [4.127, 5.997, 21.685], [10.532, 6.13, 25.428], [6.481, 0.93, 18.431], [2.618, 4.381, 24.325], [5.283, 9.628, 25.423], [6.749, 2.632, 24.037], [1.504, 9.63, 24.041], [6.922, 4.566, 20.297], [3.062, 2.869, 19.984], [6.429, 4.377, 25.855], [9.098, 1.558, 17.44], [9.277, 2.635, 23.843], [5.281, 6.128, 25.431], [2.615, 0.882, 24.324], [4.028, 2.638, 23.845], [9.392, 6.334, 21.664], [7.87, 7.879, 24.325], [3.958, 2.66, 21.737], [1.499, 6.129, 24.034], [10.218, 0.715, 21.117], [3.072, 5.888, 20.012], [8.034, 7.874, 22.197], [9.257, 2.449, 21.722], [9.236, 4.387, 25.801], [4.031, 9.627, 23.839], [1.498, 2.63, 24.034], [2.891, 0.936, 22.279], [5.674, 6.351, 20.46], [8.253, 9.511, 19.953], [10.566, 8.029, 21.645], [1.701, 4.366, 20.147], [5.908, 7.32, 13.481], [10.531, 9.629, 25.43], [6.869, 7.887, 19.841], [1.18, 7.878, 25.851], [1.174, 0.882, 25.852], [5.28, 2.63, 25.43], [5.374, 4.159, 21.657], [1.179, 4.378, 25.851], [8.293, 4.442, 22.062], [3.988, 7.881, 25.793], [3.955, 9.82, 21.562], [10.529, 2.63, 25.428], [10.073, 5.381, 17.975], [5.883, 3.804, 18.774], [6.89, 0.58, 20.362], [6.754, 9.628, 24.031], [9.278, 6.132, 23.842], [5.57, 2.41, 14.421], [8.22, 9.618, 17.032], [3.96, 1.274, 18.373], [0.332, 3.308, 21.119], [1.316, 4.402, 18.192], [1.23, 6.21, 14.955], [7.791, 2.481, 20.277], [1.619, 7.952, 19.554], [9.898, 4.791, 16.073], [0.528, 1.364, 18.82], [7.755, 5.632, 15.503], [4.421, 5.871, 17.711], [4.21, 8.644, 15.183], [7.966, 8.809, 12.997], [1.701, 9.016, 14.325], [10.209, 7.291, 17.613], [7.199, 3.169, 16.007], [0.996, 9.187, 16.702], [9.522, 2.41, 14.965], [8.15, 6.322, 20.086], [8.455, 4.337, 18.59]]}, "run_times": ["melt and quench of 2 cells with the learned potential PET-MAD, 64 runs (165 atoms): 3,746 to 5,618 s each on 4 vCPUs (AMD EPYC).", "r²SCAN relaxation, 124 runs (165 atoms): 135 to 843 s each on 16 vCPUs (AMD EPYC, Intel Xeon).", "HSE06 single point, 4 runs (165 atoms): 507 to 550 s each on 16 vCPUs (AMD EPYC)."]}